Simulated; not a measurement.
{"film": "amorphous Ga₂O₃", "defect": "one added H", "series": "Added H atoms in amorphous Ga₂O₃, from site to site", "method": "Plane-wave PAW DFT in our DFT code, at the one k-point (¼, ¼, ¼) and at the film's own fixed lattice. r²SCAN found the structures, with the middle of a smooth cutoff at 330 eV in the searches and then at 540 eV. HSE06, DD-PBE0 and HISS are single points at those structures, at 510 eV. DD-PBE0 has 1/ε∞ = 0.307 of exact exchange, by the film's calculated ε∞, and HISS is a double range-separated hybrid. An even number of electrons was relaxed without spin, and then tested for a lower magnetic state in r²SCAN, but in the hybrids only at saddles with a narrow gap. \"HSE06, relaxed\" is no single point, but has each structure converged again in HSE06. At each charge DFT relaxed starting structures about the site, and for a full shell that stayed there a learned potential proposed more. The lowest form at the site was taken, which needn't be the lowest in the cell. Where hops were searched, it then settled, step by step, into any lower minimum that it reaches with its electrons kept, either over less than 0.2 eV or, if that minimum is no hop away, by a way no higher than its lowest hop. Values are for the settled form unless they say otherwise. H was searched throughout one sphere, of radius 3.5 Å about an O, so its forms lie at different places. At +1 it's a hydroxyl. At −1 it was searched as H⁻ on metal, and separately as a hydroxyl beside two electrons that metals trap within 4.2 Å of the H, and a level takes the lower of those in each method unless it says otherwise. That second search mostly began by drawing two metals together as the O between them made way. It had no learned potential, hops or settling, so how fast its form arises is unknown, and charge 0 wasn't started from it. A hop moves an O or H by over 1.5 Å to another site, or changes what an H is bonded to. It keeps any trapped electrons at every minimum and saddle on its way, and in r²SCAN has a barrier back of at least 0.15 eV. Its barrier is r²SCAN's highest saddle over the start, with no zero-point energy or correction for images. Where it has several, those within 0.1 eV of that one were tested too, and some lower ones, as where its prefactor is large. Its rate adds the waiting time over any of them that lengthens the wait by a quarter or more in some method. An untested one may still be the slowest. A rate is along that one way, and counts no time in any minimum but the start. A hop's end may fall further. A single hop may be undone, so these aren't the activation energies of diffusion. Climbing-image nudged elastic bands (NEBs) ran towards the likeliest neighbouring minima. A saddle was sought at each hump, and any that converged was relaxed down both sides, until saddles, or NEBs with no hump, joined the two ends, or a few rounds had run. The lowest hops found are given, with each sort of end in turn. Rates are from harmonic transition-state theory with quantum modes and no thermal expansion, times Skodje and Truhlar's tunnelling factor for a parabolic barrier. A prefactor is one saddle's rate divided by exp(−barrier/kT), so it includes the zero-point energy, which the barrier leaves out. Every method's rate has r²SCAN's prefactor, in which any other mode within 15 cm⁻¹ of zero counts as 15. The modes are the whole cell's, at the lower cutoff. Structures and charges are r²SCAN's. In, Ga and Zn count as bonded to O within 2.65, 2.35 and 2.5 Å, and to H within 2.45, 2.2 and 2.25. A bond to O is broken or made if it passes that by 0.15 Å on both sides. Coordinates are in Å from the O, the vacant site, the H or the middle of two H.", "film's_making": "The film is modelled by 8 cubic, periodic and stoichiometric cells of 180 atoms, with no surface and no hydrogen of their own. A learned potential cooled each from a melt, at 10 K/ps from 1,900 to 700 K, at no pressure. r²SCAN relaxed the cells to zero pressure, though a cube keeps a shear stress of about 1 GPa, and aged them: it put a vacancy (neutral, and +2) or a proton at each O, or a hydride beside each metal atom, relaxed, undid that and relaxed again, and kept any form that was over 0.04 eV lower with no O–O or metal–metal bond. A wider search can still find lower ones. A sputtered or ALD film isn't made so, and its structure may differ.", "known_errors": "At 34 sites r²SCAN's search was repeated with twice the effort and another seed. Of their 50 lowest barriers, 37 stayed within 0.05 eV. The rest moved by a median of 24%, and three several-fold, mostly as the defect began in another form. At the full cutoff and with opposite finite differences, 12 hops' r²SCAN prefactors moved by 0.08 of a decade (root mean square; 20%), but the harmonic approximation itself wasn't tested. Converged again in cells eight times as large, in r²SCAN at the lower cutoff, 61 barriers moved by 0.10 eV (root mean square; 12% of their mean), and most where the defect rearranges the film widely. Nine more had saddles whose filled level lay over r²SCAN's conduction edge or within 0.3 eV of it, and at least four of those ionised. Even with their electrons kept at the defect, the nine fell by 25% on average (17% in HSE06 at those structures), and two by over 75%. At the same structures, 31 r²SCAN barriers differed in VASP by 0.05 eV (root mean square; 6%). Against the RPA at the same structures, 36 barriers of defects with H were on average 12% lower in r²SCAN, and 7 to 8% in HSE06 and DD-PBE0, while HISS's scattered by 12%. For 24 of bare vacancies, the root mean square difference was 5% in HSE06 and DD-PBE0, 10% in r²SCAN and 14% in HISS. ", "lab_check": "We found no measurement of single hops in a film, or of H⁻'s, so only H⁺'s long-range diffusion was tested. For H⁺ in crystalline In₂O₃, HSE06's diffusivity at 450 °C was 6 times the measured one, within our bar of 30 times, but its activation energy was 44% (0.21 eV) too high, which misses our bar of 25%. In amorphous InGaZnO₄, HSE06's diffusivity (a geometric mean of eight cells) was off from four measured ones by a factor of 12 (from the logarithms' root mean square), within the bar of 30, being about 12 times too low at 100 °C and 19 times too high at 400. Its activation energy was 54% (0.44 eV) over the slope through those four, which misses the bar of 25%, and the other methods' were 46 to 68% over. The search was widened after the first comparison, in which HSE06 had a factor of 14 and 61%. The four are from one study, by way of a later paper's figure, of films rich in H whose ratio we took to be 1:1:1, and don't lie on one line: deuterium's slope up to 200 °C is 0.89 eV, and H's from 300 °C is 1.29. In crystalline ZnO, where we set no bar as measured slopes disagree, HSE06's diffusivity at 300 °C was about 85 times two measured ones, which traps may lower. Models of films' anneals and transistors' drift that were built on like calculations have missed their tests against measurements.", "cell": {"atoms": "Ga72 O108", "side_Å": 12.95, "film's_density_g/cm³": 5.26}, "site": "cell 1, site 178, an O that was chosen at random, apart from its cell's others", "charges": [{"charge": "+1", "start": {"hydrogen_is": "a hydroxyl", "hydrogen": [{"nearest_O_Å": 0.974, "next_O_Å": 2.2, "between_those_O_Å": 2.88, "nearest_O's_metals": "Ga at 2.01 Å (5 O), Ga at 2.07 Å (5 O)", "Bader_charge_e": 0.61}]}, "search": "16 relaxations at neighbouring places, 38 NEBs and 29 saddles", "hops": [{"hop": "the proton moves to another O", "saddles_on_the_way": 1, "H_moves_Å": [1.31], "film's_change": {"furthest_move": "O by 0.42 Å", "bonds_made": "1 Ga–O"}, "saddle": {"its_unstable_mode_moves_most": "H", "hydrogen": [{"nearest_O_Å": 1.206, "next_O_Å": 1.31, "between_those_O_Å": 2.44, "nearest_O's_metals": "Ga at 1.95 Å (5 O), Ga at 2.05 Å (5 O), Ga at 2.11 Å (6 O)", "Bader_charge_e": 0.62}], "atoms_within_3.5_Å_of_the_moving_H_xyz": "H 0.00 0.00 0.00; O 1.18 0.02 0.25; O -1.21 -0.48 0.15; Ga 0.42 -1.70 1.22; O 0.96 -0.77 -2.34; Ga 2.37 -0.05 -1.29; Ga 1.73 0.86 2.03; Ga -2.54 0.79 0.89; O 0.58 -0.52 2.75; O 0.79 -2.93 -0.24; Ga -2.52 -1.03 -1.36; O -1.04 1.66 -2.44; O 1.99 1.80 -1.92; Ga 0.43 -2.59 -2.04; O -2.20 2.56 0.40; O -2.03 0.55 2.71; O -1.43 -2.46 -1.94", "imaginary_wavenumber_cm⁻¹": 1156}, "end": {"hydrogen_is": "a hydroxyl", "hydrogen": [{"nearest_O_Å": 0.973, "next_O_Å": 2.34, "between_those_O_Å": 2.81, "nearest_O's_metals": "Ga at 1.97 Å (5 O), Ga at 2.18 Å (6 O), Ga at 2.18 Å (5 O)", "Bader_charge_e": 0.6}]}, "end_over_the_start_eV": {"r²SCAN": 0.22, "HSE06": 0.25, "DD-PBE0": 0.28, "HISS": 0.31, "HSE06, relaxed": 0.25}, "barrier_eV": {"r²SCAN": 0.64, "HSE06": 0.68, "DD-PBE0": 0.74, "HISS": 0.83, "HSE06, relaxed": 0.69}, "barrier's_range_across_methods": {"eV": 0.19, "percent_of_their_mean": 27}, "repeats": [{"method": "Exact exchange with RPA correlation in our DFT code, on r²SCAN's orbitals, with a screening cutoff of 200 eV and at the same k-point and structures. The program warns of so coarse a mesh, but in one InGaZnO₄ cell a 2×2×2 one moved a level and two barriers by under 0.01 eV (about 1% of a barrier).", "barrier_eV": 0.74}], "zero-point_change_eV": -0.15, "rates": {"100 °C": {"prefactor_THz": 1800.0, "log10_of_the_rate_per_second": {"r²SCAN": 6.7, "HSE06": 6.0, "DD-PBE0": 5.2, "HISS": 4.1, "HSE06, relaxed": 6.0}, "range_in_decades": 2.6, "H's_rate_over_D's": 6.1}, "250 °C": {"prefactor_THz": 360.0, "log10_of_the_rate_per_second": {"r²SCAN": 8.4, "HSE06": 8.0, "DD-PBE0": 7.4, "HISS": 6.6, "HSE06, relaxed": 7.9}, "range_in_decades": 1.9, "H's_rate_over_D's": 3.4}, "400 °C": {"prefactor_THz": 160.0, "log10_of_the_rate_per_second": {"r²SCAN": 9.5, "HSE06": 9.1, "DD-PBE0": 8.7, "HISS": 8.0, "HSE06, relaxed": 9.1}, "range_in_decades": 1.4, "H's_rate_over_D's": 2.6}}}, {"hop": "the proton moves to another O", "saddles_on_the_way": 1, "H_moves_Å": [3.4], "film's_change": {"furthest_move": "Ga by 0.73 Å", "move_over_0.5_Å": "2 Ga and 2 O", "bonds_broken": "3 Ga–O", "bonds_made": "3 Ga–O"}, "saddle": {"its_unstable_mode_moves_most": "H", "hydrogen": [{"nearest_O_Å": 0.98, "next_O_Å": 1.94, "between_those_O_Å": 2.53, "nearest_O's_metals": "Ga at 1.85 Å (4 O), Ga at 1.91 Å (5 O)", "Bader_charge_e": 0.61}], "atoms_within_3.5_Å_of_the_moving_H_xyz": "H 0.00 0.00 0.00; O -0.38 -0.73 -0.54; O -0.67 0.15 1.82; O 1.94 0.09 -0.90; Ga -2.13 -0.28 -0.11; Ga 1.26 -1.69 -0.56; O -0.28 2.47 -1.02; Ga 0.86 -0.60 2.55; O 1.58 -1.93 1.27; Ga -0.95 1.45 -2.43; O 0.11 0.10 -3.09; O 2.39 0.59 1.89; O -2.41 0.33 -1.95; O -2.84 1.16 0.69; Ga -1.78 1.55 2.32; Ga 3.25 0.78 0.24; Ga 2.05 0.19 -2.75; O -2.87 -1.85 0.38", "imaginary_wavenumber_cm⁻¹": 267}, "end": {"hydrogen_is": "a hydroxyl", "hydrogen": [{"nearest_O_Å": 1.002, "next_O_Å": 1.58, "between_those_O_Å": 2.57, "nearest_O's_metals": "Ga at 1.90 Å (5 O), Ga at 1.90 Å (5 O)", "Bader_charge_e": 0.63}]}, "end_over_the_start_eV": {"r²SCAN": 0.36, "HSE06": 0.37, "DD-PBE0": 0.39, "HISS": 0.38, "HSE06, relaxed": 0.37}, "barrier_eV": {"r²SCAN": 1.13, "HSE06": 1.11, "DD-PBE0": 1.11, "HISS": 1.05, "HSE06, relaxed": 1.12}, "barrier's_range_across_methods": {"eV": 0.08, "percent_of_their_mean": 7}, "zero-point_change_eV": -0.01, "rates": {"100 °C": {"prefactor_THz": 22.0, "log10_of_the_rate_per_second": {"r²SCAN": -1.9, "HSE06": -1.7, "DD-PBE0": -1.6, "HISS": -0.9, "HSE06, relaxed": -1.8}, "range_in_decades": 1.0, "H's_rate_over_D's": 1.2}, "250 °C": {"prefactor_THz": 24.0, "log10_of_the_rate_per_second": {"r²SCAN": 2.5, "HSE06": 2.7, "DD-PBE0": 2.7, "HISS": 3.3, "HSE06, relaxed": 2.6}, "range_in_decades": 0.7, "H's_rate_over_D's": 1.2}, "400 °C": {"prefactor_THz": 25.0, "log10_of_the_rate_per_second": {"r²SCAN": 5.0, "HSE06": 5.1, "DD-PBE0": 5.1, "HISS": 5.5, "HSE06, relaxed": 5.0}, "range_in_decades": 0.6, "H's_rate_over_D's": 1.2}}}, {"hop": "the proton moves to another O", "saddles_on_the_way": 2, "H_moves_Å": [3.67], "film's_change": {"furthest_move": "O by 0.62 Å", "move_over_0.5_Å": "1 O and 1 Ga", "bonds_broken": "1 Ga–O", "bonds_made": "3 Ga–O"}, "saddle": {"its_unstable_mode_moves_most": "H", "hydrogen": [{"nearest_O_Å": 1.179, "next_O_Å": 1.35, "between_those_O_Å": 2.43, "nearest_O's_metals": "Ga at 1.91 Å (5 O), Ga at 1.98 Å (5 O), Ga at 2.01 Å (5 O)", "Bader_charge_e": 0.62}], "atoms_within_3.5_Å_of_the_moving_H_xyz": "H 0.00 0.00 0.00; O -0.70 -0.56 -0.76; O 0.98 0.91 0.19; Ga 0.06 0.89 -1.88; Ga 0.64 -1.94 -1.36; O -0.82 2.28 -1.09; O 1.29 -0.40 -2.30; Ga 0.04 2.60 0.62; O 0.93 -2.68 0.25; Ga -2.40 -1.42 -0.65; Ga 2.75 0.37 0.85; O 2.40 -1.21 2.05; O -3.05 -1.09 1.10", "imaginary_wavenumber_cm⁻¹": 1114}, "end": {"hydrogen_is": "a hydroxyl", "hydrogen": [{"nearest_O_Å": 0.973, "next_O_Å": 2.5, "between_those_O_Å": 2.88, "nearest_O's_metals": "Ga at 1.93 Å (5 O), Ga at 2.08 Å (5 O), Ga at 2.08 Å (5 O)", "Bader_charge_e": 0.61}]}, "end_over_the_start_eV": {"r²SCAN": 0.68, "HSE06": 0.71, "DD-PBE0": 0.74, "HISS": 0.78, "HSE06, relaxed": 0.72}, "barrier_eV": {"r²SCAN": 1.22, "HSE06": 1.27, "DD-PBE0": 1.34, "HISS": 1.45, "HSE06, relaxed": 1.27}, "barrier's_range_across_methods": {"eV": 0.23, "percent_of_their_mean": 18}, "zero-point_change_eV": -0.15, "rates": {"100 °C": {"prefactor_THz": 1200.0, "log10_of_the_rate_per_second": {"r²SCAN": -1.3, "HSE06": -2.0, "DD-PBE0": -3.1, "HISS": -4.5, "HSE06, relaxed": -2.1}, "range_in_decades": 3.1, "H's_rate_over_D's": 5.5}, "250 °C": {"prefactor_THz": 250.0, "log10_of_the_rate_per_second": {"r²SCAN": 2.7, "HSE06": 2.2, "DD-PBE0": 1.5, "HISS": 0.5, "HSE06, relaxed": 2.1}, "range_in_decades": 2.2, "H's_rate_over_D's": 3.1}, "400 °C": {"prefactor_THz": 120.0, "log10_of_the_rate_per_second": {"r²SCAN": 5.0, "HSE06": 4.6, "DD-PBE0": 4.0, "HISS": 3.2, "HSE06, relaxed": 4.6}, "range_in_decades": 1.7, "H's_rate_over_D's": 2.4}}}]}, {"charge": "−1", "start": {"hydrogen_is": "H on metal", "hydrogen": [{"nearest_O_Å": 2.315, "its_metals": "Ga at 1.57 Å (3 O), Ga at 1.85 Å (4 O)", "Bader_charge_e": -0.45}]}, "search": "22 relaxations at neighbouring places, 18 NEBs and 23 saddles", "ionising": "It can give electrons to the conduction band, as it becomes a hydroxyl. In r²SCAN the lowest such way found has its top 1.75 eV over the start. That is only an upper bound, and has no rate, since the band lies well over its true edge at this k-point.", "hops": [{"hop": "H moves among the metals", "saddles_on_the_way": 2, "H_moves_Å": [3.07], "film's_change": {"furthest_move": "Ga by 1.03 Å", "move_over_0.5_Å": "2 Ga and 5 O", "bonds_broken": "2 Ga–O", "bonds_made": "1 Ga–O"}, "saddle": {"its_unstable_mode_moves_most": "H", "hydrogen": [{"nearest_O_Å": 2.148, "its_metals": "Ga at 1.58 Å (5 O)", "Bader_charge_e": -0.46}], "atoms_within_3.5_Å_of_the_moving_H_xyz": "H 0.00 0.00 0.00; Ga 0.30 1.53 0.21; O 1.85 0.50 -0.97; O -1.41 -1.12 1.29; Ga -0.14 -2.21 0.39; O -0.46 -1.67 -1.51; Ga 0.91 -0.52 -2.11; O -1.70 1.71 0.26; Ga -2.44 0.04 0.31; O 0.20 1.29 2.22; Ga -0.24 -0.48 2.66; O 0.98 -1.85 1.97; O 0.14 2.70 -1.47; O 1.37 3.05 0.66", "imaginary_wavenumber_cm⁻¹": 81}, "end": {"hydrogen_is": "H on metal", "hydrogen": [{"nearest_O_Å": 2.23, "its_metals": "Ga at 1.63 Å (4 O), Ga at 1.98 Å (5 O)", "Bader_charge_e": -0.46}]}, "end_over_the_start_eV": {"r²SCAN": 0.81, "HSE06": 0.77, "DD-PBE0": 0.77, "HISS": 0.74, "HSE06, relaxed": 0.77}, "barrier_eV": {"r²SCAN": 0.99, "HSE06": 0.92, "DD-PBE0": 0.91, "HISS": 0.86, "HSE06, relaxed": 0.92}, "barrier's_range_across_methods": {"eV": 0.13, "percent_of_their_mean": 14}, "repeats": [{"method": "Exact exchange with RPA correlation in our DFT code, on r²SCAN's orbitals, with a screening cutoff of 200 eV and at the same k-point and structures. The program warns of so coarse a mesh, but in one InGaZnO₄ cell a 2×2×2 one moved a level and two barriers by under 0.01 eV (about 1% of a barrier).", "barrier_eV": 1.0}], "zero-point_change_eV": 0.0, "rates": {"100 °C": {"prefactor_THz": 6.8, "log10_of_the_rate_per_second": {"r²SCAN": -0.6, "HSE06": 0.4, "DD-PBE0": 0.6, "HISS": 1.2, "HSE06, relaxed": 0.4}, "range_in_decades": 1.8, "H's_rate_over_D's": 1.1}, "250 °C": {"prefactor_THz": 7.7, "log10_of_the_rate_per_second": {"r²SCAN": 3.3, "HSE06": 4.0, "DD-PBE0": 4.2, "HISS": 4.6, "HSE06, relaxed": 4.0}, "range_in_decades": 1.3, "H's_rate_over_D's": 1.1}, "400 °C": {"prefactor_THz": 8.2, "log10_of_the_rate_per_second": {"r²SCAN": 5.5, "HSE06": 6.0, "DD-PBE0": 6.1, "HISS": 6.5, "HSE06, relaxed": 6.0}, "range_in_decades": 1.0, "H's_rate_over_D's": 1.1}}}, {"hop": "H moves among the metals", "saddles_on_the_way": 2, "H_moves_Å": [4.36], "film's_change": {"furthest_move": "O by 1.11 Å", "move_over_0.5_Å": "5 O and 1 Ga", "bonds_broken": "1 Ga–O", "bonds_made": "4 Ga–O"}, "saddle": {"its_unstable_mode_moves_most": "H", "hydrogen": [{"nearest_O_Å": 2.211, "its_metals": "Ga at 1.83 Å (4 O), Ga at 1.96 Å (4 O)", "Bader_charge_e": -0.44}], "atoms_within_3.5_Å_of_the_moving_H_xyz": "H 0.00 0.00 0.00; Ga 1.66 -0.10 0.78; Ga -0.39 -1.88 0.39; O 1.38 -1.69 -0.36; O 0.52 -0.07 2.30; O -1.95 -1.02 1.17; O 0.21 2.73 0.24; O -0.71 1.62 -2.20; Ga 1.19 -1.70 -2.17; Ga -1.35 -0.17 2.75; O 2.61 1.52 0.76; O -1.70 1.76 2.10; Ga -1.06 3.01 -1.05; O -0.75 -3.21 -0.94; O 2.16 1.98 -1.86", "imaginary_wavenumber_cm⁻¹": 337}, "end": {"hydrogen_is": "H on metal", "hydrogen": [{"nearest_O_Å": 2.469, "its_metals": "Ga at 1.58 Å (4 O)", "Bader_charge_e": -0.42}]}, "end_over_the_start_eV": {"r²SCAN": 0.02, "HSE06": 0.04, "DD-PBE0": 0.05, "HISS": 0.08, "HSE06, relaxed": 0.05}, "barrier_eV": {"r²SCAN": 1.72, "HSE06": 1.78, "DD-PBE0": 1.83, "HISS": 1.98, "HSE06, relaxed": 1.79}, "barrier's_range_across_methods": {"eV": 0.26, "percent_of_their_mean": 14}, "zero-point_change_eV": -0.11, "rates": {"100 °C": {"prefactor_THz": 510.0, "log10_of_the_rate_per_second": {"r²SCAN": -8.5, "HSE06": -9.3, "DD-PBE0": -10.0, "HISS": -12.0, "HSE06, relaxed": -9.4}, "range_in_decades": 3.5, "H's_rate_over_D's": 2.0}, "250 °C": {"prefactor_THz": 270.0, "log10_of_the_rate_per_second": {"r²SCAN": -2.1, "HSE06": -2.7, "DD-PBE0": -3.2, "HISS": -4.6, "HSE06, relaxed": -2.8}, "range_in_decades": 2.5, "H's_rate_over_D's": 1.6}, "400 °C": {"prefactor_THz": 200.0, "log10_of_the_rate_per_second": {"r²SCAN": 1.5, "HSE06": 1.0, "DD-PBE0": 0.6, "HISS": -0.5, "HSE06, relaxed": 0.9}, "range_in_decades": 2.0, "H's_rate_over_D's": 1.4}}}]}], "note_on_the_runs": "A run of rough relaxations has up to four, with the time of all and the steps of the longest.", "run_times": ["rough r²SCAN relaxations of a search, in our DFT code, 10 runs (181 atoms): 123 to 648 s each on 8 vCPUs (AMD EPYC).", "rough r²SCAN bands, with their saddles and descents, in our DFT code, 56 runs (181 atoms): 139 to 3,677 s each on 8 vCPUs (AMD EPYC, Intel Xeon).", "r²SCAN saddle search and single point, in our DFT code, 6 runs (181 atoms): 331 to 676 s each on 8 vCPUs (AMD EPYC).", "single points in HSE06, DD-PBE0, HISS, with the search for lower states, in our DFT code, 10 runs (181 atoms): 36 to 56 s each on one H200.", "HSE06 saddle search and single point, in our DFT code, 5 runs (181 atoms): 26 to 36 s each on one H200.", "r²SCAN relaxation and single point, in our DFT code, 5 runs (181 atoms): 239 to 326 s each on 8 vCPUs (AMD EPYC).", "HSE06 relaxation and single point, in our DFT code, 5 runs (181 atoms): 22 to 29 s each on one H200.", "the whole cell's rough r²SCAN force constants, by finite differences, in our DFT code, 7 runs (181 atoms): 162 to 249 s each on one H200.", "single point with r²SCAN, then the RPA, in our DFT code, 4 runs (181 atoms): 81 to 92 s each on one H200."]}